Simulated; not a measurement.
{"formula": "MgCr2O4", "space_group": "Fd-3m", "property": "quasiparticle band gap", "method": {"name": "G₀W₀ from r²SCAN, without phonons or spin–orbit coupling, but for the values that name the coupling", "program": "VASP 6.6.1", "known_error": "In our tests on 16 magnetic insulators of 3d metals, G₀W₀ from r²SCAN missed the measured gap, mostly an optical one, by 0.35 eV on average and by 1.1 at worst, and was usually too narrow."}, "notes": ["The d orbitals of Cr are filled as in the ground state, but neither r²SCAN nor G₀W₀ has a U.", "Whether the gap is direct is judged in the zone of the magnetic cell, which is twice as large as the crystal's primitive cell and folds its bands.", "Excitations within a partly filled d shell can absorb light far below this gap.", "VASP gives the quasiparticle levels, in the ground state's magnetic order, and our own scripts extrapolate them in k-points and basis and interpolate them between k-points.", "The remaining notes are on the crystal's structure and ground state.", "r²SCAN+U can choose the wrong magnetic order, or give one to a crystal that really has none."], "caution": "The crystal's structure or ground state is in some doubt; see the notes after the results.", "values": {"band_gap_eV": 4.24, "gap_type": "direct", "least_direct_gap_eV": 4.24, "numerical_error_eV": 0.17, "band_gap_with_spin_orbit_eV": 4.24, "band_gap_in_r²SCAN_eV": 2.79, "quasiparticle_weight_at_valence_top": 0.72, "quasiparticle_weight_at_conduction_bottom": 0.73}, "measured": ["Measured on MgCr2O4 (Fd-3m): band gap 3.47 eV (nanostructure, UV-vis absorbance).", "Measured on MgCr2O4 (Fd-3m): band gap 3.1 eV (nanostructure).", "Measured on MgCr2O4 (Fd-3m): optical gap 1.95 eV (nanostructure, diffuse reflectance)."], "structure": {"origin_choice": 2, "cell": {"a": 8.346}, "sites": [["Mg", "8a", 0.125, 0.125, 0.125], ["Cr", "16d", 0.5, 0.5, 0.5], ["O", "32e", 0.261, 0.261, 0.261]], "relaxed_in": "r²SCAN+U (U = 1 eV on Cr)", "starting_structure": "a measured one from the Crystallography Open Database"}, "ground_state": {"method": "r²SCAN+U", "program": "our DFT code", "energy_above_hull_meV_per_atom": 0, "band_gap_eV": 3.25, "magnetic_order": "antiferromagnetic"}, "notes_on_the_results": {"notes": ["By their charge within the atoms' spheres, the states at the top are 72% Cr d and 20% O p, and those at the bottom 68% Cr d. In these runs r²SCAN's own gap is 2.79 eV. The electrons' permittivity ε∞, in the RPA on r²SCAN's orbitals, is 4.3 on the finest mesh, and 4.5 on the one before. The quasiparticles' weights Z are 0.72 at the top and 0.73 at the bottom.", "Convergence: meshes of 2 and 8 k-points, with the screening and the empty bands cut off at 100 eV, put the two edge states 4.49 eV apart. Extrapolating the mesh changes that by +0.01 eV, and extrapolating the basis by −0.26 eV. These steps are numerical, and only their sum is G₀W₀'s gap. The basis's effect was found on a coarse mesh, in the chemical cell with parallel spins, with cutoffs of up to 380 eV, and carried to these states by a fit on their orbitals. The gap's numerical error is about ±0.17 eV, mostly from the basis.", "With spin–orbit coupling and the spins along c, the gap is 4.24 eV. The shifts are those of like states in PBEsol+U, at the edges' k-points and others near them in energy. They are found in a fixed potential, so any reordering of the d orbitals is left out. Self-consistent r²SCAN+U was tried first, but didn't finish, or didn't reach this state or find its like levels.", "The remaining notes are on the crystal's structure and ground state.", "In its magnetic order, a distortion strains the crystal by up to 0.3% and shifts atoms by up to 0.01 Å, which is averaged out in the structure that is given."]}, "run_times": {"this_property": ["VASP, G₀W₀@r²SCAN quasiparticle energies with ground states in r²SCAN+U and r²SCAN, 2 runs (100 eV screening cutoff, spin-polarised): 2.7 min (14 atoms, 4 k-points, 384 bands) and 15 min (28 atoms, 2 k-points, 784 bands) on 16 vCPUs (AMD EPYC).", "VASP, G₀W₀@r²SCAN quasiparticle energies with ground states in r²SCAN+U and r²SCAN, 3 runs (spin-polarised): from 12 min (14 atoms, 4 k-points, 1,440 bands, 260 eV screening cutoff) to 45 min (14 atoms, 4 k-points, 2,496 bands, 380 eV screening cutoff) on 32 vCPUs (AMD EPYC), summing to 86 min.", "VASP, r²SCAN+U band energies with and without spin–orbit coupling, including ground states in r²SCAN+U and r²SCAN, with its SCF unconverged (28 atoms, 2 k-points, spin-polarised): 39 min on 16 vCPUs (Intel Xeon).", "VASP, PBEsol+U band energies with and without spin–orbit coupling, including ground states in r²SCAN+U, r²SCAN and PBEsol+U (28 atoms, 2 k-points, spin-polarised): 9.8 min on 16 vCPUs (AMD EPYC).", "Together these used 63 vCPU-hours."]}}